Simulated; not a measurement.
{"property": "capture of carriers at a defect's level", "host": "monoclinic HfO₂", "formula": "HfO2", "space_group": "P2_1/c", "defect": "Sc on a site of Hf next to Sc on a site of Hf", "symbol": "Sc_Hf–Sc_Hf", "level": "(-1/-2)", "series": ["Capture at the levels of Sc_Hf–Sc_Hf in monoclinic HfO₂", "Capture at the (-1/-2) level of Sc_Hf in monoclinic HfO₂, alone and with a neighbouring defect"], "method": "Every value is calculated by DFT, and not measured, in our plane-wave PAW DFT code. Each is under its method's name: the screened hybrid HSE06; DD-r²SCAN, which is r²SCAN with a share of 1/ε∞ = 0.22 of unscreened exact exchange; the middle-range hybrid HISS; or plain r²SCAN, whose gap is too narrow. The cell has 144 sites, on r²SCAN's lattice, with one mean-value k-point and smooth cutoffs centred on 510 eV (HSE06 and HISS) and 540 eV (DD-r²SCAN and r²SCAN). Each charge's start came from a search of many sites, shapes and spins in r²SCAN and HSE06, on an earlier build. HSE06 relaxed those starts. To find two states that a downhill path joins, one charge's structure is then given the other charge and relaxed. Each method relaxed both states at those spins, and followed each along the line through the minima, with closed shells kept unpolarised. Lower electronic states were searched for at both minima's structures, and not at the other points. The points take a looser SCF tolerance than the default, which moved a test's energy by under 0.2 meV. Where the carrier leaves its orbital on the defect, the difference of the two curves is extended as a straight line. Levels have Kumagai and Oba's correction (Phys. Rev. B 89, 195205), and count from that method's own band edges. The ions beyond the cell are added, as a second vibration that a point charge displaces, to the relaxation energies, Huang–Rhys factors, light, barriers and cross-sections. Cross-sections follow Alkauskas, Yan and Van de Walle (Phys. Rev. B 90, 075202), on each method's anharmonic curves. All take HSE06's electron–phonon coupling with the bands within 26 meV of the edge, uncorrected for the cell's charge, and a point charge's Sommerfeld factor at HSE06's harmonic mean mass. That analysis is by our own code. There is no spin–orbit coupling, dispersion term, vibrational entropy or narrowing of the gap by vibrations.", "lab_check": {"result": "This kind missed most of the marks that were set before it was compared with measurements. Only its levels passed. The figures are HSE06's, mostly for Si, Ge and GaN, and no gate oxide or silicon nitride was checked.", "levels": "Passed in HSE06 and DD-r²SCAN, and missed in the other two. 55 of 57 were found, and missed by 0.13 eV on average (10% of the gap), and by up to 0.67. DD-r²SCAN's missed by 0.13, HISS's by 0.18 and r²SCAN's by 0.28. Differences within a host missed by 0.14 eV, which is 90% of their mean size, though those over 0.2 eV had the right sign in 93% of pairs. The only three in oxides (Ga₂O₃ and ZnO) were all about 0.4 eV too shallow (34 to 71% of their depth). HSE06's gaps of GaN and AlN are 8% too narrow, and the other hybrids' 5 to 16% too wide. Oxides' gaps may be further off.", "relaxation_energies": "Missed. 20 were too large by 0.17 eV on average (53% of the measured mean), as an offset and not a factor, and the other hybrids' were larger still. In GaN about 0.07 eV of that comes from how the measured ones are defined. Changes within a host were good to 28%, and those over 0.1 eV had the right sign in 96% of pairs. Ten phonon energies were 37% too low, largely as they leave out the ions beyond the cell.", "light": "Missed. All 16 energies were too low, by 0.45 eV on average (17%; DD-r²SCAN's missed by 12% and HISS's by 11%) and by up to 1.3 in ZnO, though changes over 0.2 eV within a host all had the right sign. Ten widths in GaN were within 11% on average, but their order was unreliable.", "cross_sections": "Missed badly. 30 of 44 got a value. The 16 that release under three times their relaxation energy were off by a median factor of 10, and by up to 10⁵. The other 14 were off by a median factor of about 6,000, and by up to 10¹⁰ or more, nearly all too low, as were all 7 at attractive centres.", "barriers": "Missed. The cross-sections' own had a value for only 11, which missed by 0.02 eV on average, or as much as their size. Of the 16 classical barriers on the curves, 8 were under 0.1 eV, and the rest were 0.12 to 2.3 eV. So a high barrier or a small cross-section here doesn't show that the real capture is slow."}, "known_error": "A random sample, of 69 levels of 25 defects, was repeated in HSE06 in a cell about twice as large, at one k-point. In gaps over 2 eV the levels moved by 0.3% of the gap on average, the relaxation energies by 1.5% of their mean and the barriers by 5% of theirs. In narrower gaps those were 1.3%, 7% and 27%, the last mostly in a few cases. Cross-sections typically moved under twofold, but at worst by over 10⁵ (in Ge). By the later, fuller set of those repeats, about one in nine distances between the minima, and one in seven Huang–Rhys factors, moved by 10% or more. Searching 26 crossings in all coordinates changed their barriers by about 20% of their mean, and lowered 5 by over 0.1 eV. In a small cell, VASP's HSE06 repeated 172 sums of the two relaxation energies to 0.3% of their mean in the wider gaps, and to 0.5% in the narrower. In one more it ended in another electronic state, and was 55% higher. A barrier that rests on an extended curve is rough. Searching 61 defects again, with three times the random moves, found a lower state at 7 of their 183 stable charges (4%).", "definitions": "Q is the mass-weighted distance along the straight line from the higher charge's minimum (x = 0) to the lower's (x = 1). A charge's relaxation energy is its energy at the other's structure above its own minimum. Its phonon energy is from the cell's curvature along Q about that minimum, and its Huang–Rhys factor counts the phonons in its relaxation. A barrier on the curves is the least classical energy at which the two states meet, with the carrier at its band's edge. Tunnelling or a crossing off the line can make a real activation energy far lower, and a repulsive centre's field adds to it. Marcus's is (released − λ)²/4λ, for the mean relaxation energy λ, where the two are within twofold. A capture is inverted if it releases more than the final charge's relaxation energy. Light's energies are vertical ones, between the level and that band's edge. They're given where they lie in the gap and both charges keep the carrier on the defect, and don't show that it glows. A width is at half height, for a Gaussian. It takes one vibration along the line for all those in the cell, and so is narrower than they would give wherever soft and stiff ones both take part. A cross-section is for direct capture by many phonons alone, into one final structure, and is the coefficient over √(3kT/m), with the density-of-states mass. It leaves out capture through excited or hydrogen-like states, other vibrations, Auger capture and light, so a real one can be far larger. The carrier is taken to be in its band, though many oxides trap holes by themselves. A host's atom between the sites, with an empty site beside it, has sometimes just swung aside by about 1 Å, with its bonds whole. A small v is a vacancy.", "notes_with_values_in_HSE06_unless_they_name_another_method": ["In this host HSE06 traps a hole with no defect, about 0.11 eV from its band's edge. So a defect binds one only by as much as its level is deeper than that.", "Some of these results are doubtful; see the notes after them."], "band_gap_eV": {"HSE06": 5.72, "DD-r²SCAN": 6.58, "HISS": 6.58, "r²SCAN": 4.59}, "level_above_valence_band_eV": {"HSE06": 1.01, "DD-r²SCAN": 1.51, "HISS": 1.6, "r²SCAN": 0.34}, "distance_between_the_minima_u½Å": {"HSE06": 2.5, "DD-r²SCAN": 2.57, "HISS": 2.63, "r²SCAN": 1.82}, "longest_move_of_an_atom_Å": {"HSE06": 0.17, "DD-r²SCAN": 0.18, "HISS": 0.18, "r²SCAN": 0.12}, "part_of_each_relaxation_energy_from_ions_beyond_the_cell_eV": 0.28, "states": [{"charge": -1, "net_spin_μB": 1, "structure_in_HSE06": "One Sc lies on a 7-fold site of Hf, with 7 O at 2.04 to 2.33 Å. Those two atoms are 4.13 Å apart.", "relaxation_is_a_rough_one_from_an_extended_curve_in": "HSE06, DD-r²SCAN and r²SCAN", "relaxation_energy_eV": {"HSE06": 1.03, "DD-r²SCAN": 1.26, "HISS": 1.41, "r²SCAN": 0.67}, "phonon_energy_meV": {"HSE06": 35, "DD-r²SCAN": 36, "HISS": 37, "r²SCAN": 24}, "Huang_Rhys_factor": {"HSE06": 25.0, "DD-r²SCAN": 30.0, "HISS": 34.0, "r²SCAN": 19.0}}, {"charge": -2, "net_spin_μB": 0, "structure_in_HSE06": "One Sc lies on a 7-fold site of Hf, with 7 O at 2.02 to 2.33 Å. One Sc lies on a 7-fold site of Hf, with 7 O at 2.02 to 2.36 Å. Those two atoms are 3.83 Å apart.", "relaxation_energy_eV": {"HSE06": 1.34, "DD-r²SCAN": 1.41, "HISS": 1.5, "r²SCAN": 0.87}, "phonon_energy_meV": {"HSE06": 39, "DD-r²SCAN": 40, "HISS": 40, "r²SCAN": 39}, "Huang_Rhys_factor": {"HSE06": 30.0, "DD-r²SCAN": 32.0, "HISS": 34.0, "r²SCAN": 18.0}}], "electron_capture": {"reaction": "Sc_Hf–Sc_Hf(-1) + e⁻ → Sc_Hf–Sc_Hf(-2)", "centre": "repulsive", "energy_released_eV": {"HSE06": 4.71, "DD-r²SCAN": 5.07, "HISS": 4.98, "r²SCAN": 4.24}, "barrier_on_the_curves_eV": {"DD-r²SCAN": "over 2.5"}, "Marcus's_barrier_eV": {"HSE06": "over 2.5", "DD-r²SCAN": "over 2.5", "HISS": 2.14, "r²SCAN": "over 2.5"}, "emitted_light_eV": {"HSE06": 3.37, "DD-r²SCAN": 3.65, "HISS": 3.48, "r²SCAN": 3.37}, "its_width_at_0_K_eV": {"HSE06": 0.59, "DD-r²SCAN": 0.6, "HISS": 0.61, "r²SCAN": 0.57}, "absorbed_light_that_frees_the_carrier_eV": {"HISS": 6.39}, "doubts_on_the_cross_section": "In HSE06 the capture releases over three times its relaxation energy, where one vibration gives far too little, and other routes usually take over.", "direct_multiphonon_cross_section_at_300_K_cm²": {"HSE06": "under 1e-24", "DD-r²SCAN": "under 1e-24", "HISS": "under 1e-24", "r²SCAN": "under 1e-24"}, "in_HSE06": {"coupling_eV_per_u½Å": 0.0084, "coupling_taken_at": "Sc_Hf–Sc_Hf(-1)", "Sommerfeld_factor_at_300_K": 0.009}}, "hole_capture": {"reaction": "Sc_Hf–Sc_Hf(-2) + h⁺ → Sc_Hf–Sc_Hf(-1)", "centre": "attractive", "energy_released_eV": {"HSE06": 1.01, "DD-r²SCAN": 1.51, "HISS": 1.6, "r²SCAN": 0.34}, "barrier_rests_on_an_extended_curve_in": "HSE06, DD-r²SCAN, HISS and r²SCAN", "barrier_on_the_curves_eV": {"HSE06": 0.0, "DD-r²SCAN": 0.02, "HISS": 0.01, "r²SCAN": 0.04}, "Marcus's_barrier_eV": {"HSE06": 0.01, "DD-r²SCAN": 0.01, "HISS": 0.0, "r²SCAN": 0.06}, "emitted_light_eV": {"HISS": 0.19}, "absorbed_light_that_frees_the_carrier_eV": {"HSE06": 2.35, "DD-r²SCAN": 2.93, "HISS": 3.09, "r²SCAN": 1.21}, "doubts_on_the_cross_section": "A value over 1.4e-14 cm² passes what s-wave scattering allows at 300 K, so it only shows that the capture is very fast.", "direct_multiphonon_cross_section_at_300_K_cm²": {"HSE06": 4.5e-12, "DD-r²SCAN": 3e-12, "HISS": 3.7e-12, "r²SCAN": 6.1e-13}, "its_range_among_the_hybrids_in_decades": 0.2, "in_HSE06": {"coupling_eV_per_u½Å": 0.077, "coupling_taken_at": "Sc_Hf–Sc_Hf(-1)", "Sommerfeld_factor_at_300_K": 30.0, "coefficient_at_300_K_cm³_per_s": 3e-05, "cross_section_cm²": {"150 K": 1e-11, "450 K": 2.7e-12}, "its_activation_energy_near_300_K_eV": -0.03}}, "agreement_between_methods": {"the_level_lies": {"in the gap's lower half": "HSE06, DD-r²SCAN, HISS and r²SCAN"}, "the_lower_barrier_on_the_curves_is": {"the hole's": "HSE06, DD-r²SCAN, HISS and r²SCAN"}, "the_electron's_capture_is": {"inverted": "HSE06, DD-r²SCAN, HISS and r²SCAN"}, "the_hole's_capture_is": {"not inverted": "HSE06 and r²SCAN", "inverted": "DD-r²SCAN and HISS"}, "range_of_λ_among_the_hybrids_as_percent_of_its_mean": 20}, "atoms_in_HSE06": {"orbital_that_takes_the_carrier": "By Löwdin's projections at x = 0.5 and one k-point, which can make like atoms differ, it has 64% on O4 (mostly p), 6% on O13 (mostly p) and 5% on O2 (mostly p), and 3% on the half of the atoms that is furthest from the defect.", "bonds_and_near_distances_that_change_most_Å_from_-1_to_-2": ["Hf1–O4 2.216 → 2.049", "O4–Sc1 2.171 → 2.017", "O7–Sc1 2.157 → 2.302", "O11–Sc2 2.225 → 2.357", "O3–Sc2 2.120 → 2.240", "O4–Sc2 2.135 → 2.017"], "columns": "atom | place at x = 0, in Å from the defect's middle | move to x = 1, in Å | moments at x = 0 and 1, in μB | Bader charges likewise", "nearest_atoms": ["Sc1 | -1.52 -1.37 0.25 | 0.09 0.11 -0.05 | 0.01 0.00 | 2.18 2.17", "Sc2 | 1.52 1.37 -0.25 | -0.15 -0.07 -0.02 | 0.01 0.00 | 2.17 2.17", "O1 | 0.27 -2.33 0.45 | 0.01 -0.04 0.03 | 0.03 0.00 | -1.34 -1.36", "O2 | 0.23 2.78 0.49 | 0.02 0.08 -0.01 | 0.04 0.00 | -1.35 -1.36", "O3 | 3.04 2.47 -1.25 | -0.02 -0.02 0.00 | 0.00 0.00 | -1.41 -1.42", "O4 | -0.24 0.20 -0.52 | -0.09 0.04 -0.03 | 0.80 0.00 | -0.83 -1.35", "O5 | -2.15 -2.77 -1.23 | 0.02 0.02 -0.01 | 0.00 0.00 | -1.41 -1.41", "O6 | -0.72 -0.59 2.08 | 0.00 -0.02 0.04 | 0.02 0.00 | -1.35 -1.36", "O7 | -2.58 -2.85 1.41 | 0.00 0.00 0.00 | 0.00 0.00 | -1.41 -1.41", "O8 | 0.67 1.99 -2.15 | 0.00 0.00 -0.02 | 0.01 0.00 | -1.36 -1.36", "O9 | 2.11 -0.15 1.19 | -0.01 -0.02 0.00 | 0.00 0.00 | -1.41 -1.41", "O10 | -3.08 -0.15 1.19 | 0.01 0.01 0.00 | 0.00 0.00 | -1.41 -1.42", "O11 | 2.60 2.40 1.41 | -0.01 0.00 0.02 | 0.00 0.00 | -1.41 -1.41", "O12 | 2.53 -0.24 -1.45 | 0.01 -0.02 -0.01 | 0.01 0.00 | -1.40 -1.41", "Hf1 | -1.05 0.93 -2.45 | 0.03 -0.06 0.08 | 0.01 0.00 | 2.76 2.75", "O13 | 0.13 -0.62 -3.08 | 0.02 0.00 -0.08 | 0.04 0.00 | -1.35 -1.37"]}, "curves_in_HSE06": {"columns": "x | Q in u½Å | the cell's energy in eV above its own minimum, of Sc_Hf–Sc_Hf(-1) | of Sc_Hf–Sc_Hf(-2). Brackets mark a point that the curve leaves out, as one charge's electrons are changing their state there or before it, and a dash one that wasn't obtained.", "points": ["-1.64 | -4.11 | 2.605 | 6.722", "-1.21 | -3.03 | 1.403 | 4.791", "-0.80 | -1.99 | 0.603 | 3.233", "-0.40 | -0.99 | 0.147 | 1.999", "0.00 | 0.00 | 0.000 | 1.054", "0.25 | 0.62 | 0.057 | 0.605", "0.50 | 1.25 | 0.217 | 0.274", "0.75 | 1.87 | 0.445 | 0.070", "1.00 | 2.50 | (0.632) | 0.000", "1.36 | 3.39 | (0.835) | 0.150", "1.70 | 4.26 | (1.286) | 0.615", "2.05 | 5.12 | – | 1.417", "2.40 | 5.99 | – | 2.620"]}, "host_crystal": {"primitive_cell_Å": ["5.1136 0.0000 -0.0068", "0.0000 5.1816 0.0000", "-0.8647 0.0000 5.2237"], "supercell_matrix": [[-1, 2, -1], [1, 2, 1], [2, -1, -1]], "nearest_image_Å": 12.4, "means_over_directions_in_r²SCAN": {"optical_permittivity": 4.55, "static_permittivity": 17.6, "mean_longitudinal_optical_phonon_meV": 83}, "masses_of_one_band_and_valley_in_HSE06": {"electron": {"density_of_states": 1.6, "harmonic_mean": 1.3}, "hole": {"density_of_states": 3.1, "harmonic_mean": 2.7}}}, "notes_on_the_results": {"notes_with_values_in_HSE06_unless_they_name_another_method": ["Sc_Hf–Sc_Hf(-1) is never the lowest charge (a negative U), by at least 0.29 eV: 0 and -2 are equal at 1.27 eV from the valence band's edge.", "This Sc_Hf–Sc_Hf(-2) lies 0.02 eV above the lowest that was found at that charge. The level between the two charges' lowest states is at 0.98 eV from the valence band's edge.", "In the search for starts this pair at -2 lay above its separated parts at every Fermi level, so there it isn't bound, and would last only while they can't move."]}, "run_times": ["HSE06 relaxation and search for lower electronic states in our DFT code, 3 runs (144 atoms): 27 to 41 s each on one H100.", "HSE06 in our DFT code: both charges' relaxations, the points of both curves, and the searches for lower electronic states (144 atoms): 238 s on one H100.", "HSE06 relaxation of the perfect supercell, and band edges in the primitive cell, in our DFT code (144 atoms): 19 s on one H200.", "HSE06 electron–phonon couplings with the band edges in our DFT code (144 atoms): 177 s on one H100.", "DD-r²SCAN in our DFT code: both charges' relaxations, the points of both curves, and the searches for lower electronic states (144 atoms): 370 s on one H100.", "DD-r²SCAN relaxation of the perfect supercell, and band edges in the primitive cell, in our DFT code (144 atoms): 17 s on one H200.", "HISS in our DFT code: both charges' relaxations, the points of both curves, and the searches for lower electronic states (144 atoms): 314 s on one H100.", "HISS relaxation of the perfect supercell, and band edges in the primitive cell, in our DFT code (144 atoms): 49 s on one H200.", "r²SCAN in our DFT code: both charges' relaxations, the points of both curves, and the searches for lower electronic states (144 atoms): 1,193 s on 32 vCPUs (Intel Xeon 6975P-C).", "r²SCAN relaxation of the perfect supercell, and band edges in the primitive cell, in our DFT code (144 atoms): 20 s on 32 vCPUs (AMD EPYC)."]}